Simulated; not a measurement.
{"formula": "ScNi4Ir", "space_group": "F-43m", "property": "optical response and colour of a metal", "method": {"name": "r²SCAN", "program": "dft", "known_error": "In our tests on 21 metals, its reflectance near 633 nm missed the measured one by 4 percentage points in the median, but by 19 to 28 in copper, TiN and AuAl₂, and in an earlier test by 38 in VN."}, "notes": ["The spectrum is that of independent particles, without local fields or spin–orbit coupling. The free electrons' damping isn't calculated, but taken as 0.1 eV. The transitions between bands are smeared by 0.1 eV, and their lifetimes, which would smooth peaks and dips, are left out.", "A reflectance is a flat surface's at normal incidence, and the colour is that of its mirror reflection in daylight. They and ε are means over polarisations. The film is free-standing and has that mean ε, and the sunlight is AM1.5G. The sphere is far smaller than the wavelength, and a value for a range is a mean over photon energy. The dip is the lowest clear local minimum from 390 to 750 nm, and its place is only rough.", "These are the figures of the magnetic order that is given, and can change much with that order. The plasma energy and colour can be far off if the moments are false.", "The lowest plasmon is taken as the first energy at which ε₁ rises through zero with an ε₂ under 2, or under 5 if that zero is sharp.", "The remaining notes are on the crystal's structure and ground state.", "r²SCAN can give a metal moments that are too large, or that the real one lacks, and can choose the wrong order."], "structure": {"cell": {"a": 6.682}, "sites": [["Sc", "4a", 0, 0, 0], ["Ni", "16e", 0.6239, 0.6239, 0.6239], ["Ir", "4c", 0.25, 0.25, 0.25]], "relaxed_in": "r²SCAN", "starting_structure": "a calculated one from the Alexandria database"}, "values": {"unscreened_plasma_energy_of_free_electrons_eV": 2.99, "lowest_plasmon_eV": null, "interband_onset_eV": null, "reflectance_percent": {"450 nm": 61, "550 nm": 57, "633 nm": 62, "650 nm": 63}, "permittivity_at_633_nm": {"ε1": -6.6, "ε2": 24}, "dip_in_reflectance": {"wavelength_nm": 550, "reflectance_percent": 57}, "interband_ε2": {"0.5 eV": 70, "0.75 eV": 75, "1 eV": 57, "1.25 eV": 45, "1.5 eV": 42, "2 eV": 23, "3 eV": 14, "5 eV": 6.8}, "plasmonic_quality_−ε1/ε2_at_633_nm": 0.28, "colour_CIELAB": {"L*": 81, "a*": 2, "b*": -2, "C*": 3}, "sunlight_absorbed_by_an_opaque_piece_percent": 36, "daylight_through_a_10_nm_film_percent": 19, "absorption_of_a_small_sphere_in_water_um2_per_um3": {"400 to 700 nm": 13, "700 to 1350 nm": 3.4}, "mean_interband_ε2_from_800_to_2500_nm": 58}, "ground_state": {"method": "r²SCAN", "program": "dft", "energy_above_hull_meV_per_atom": 65, "magnetic_order": "ferromagnetic"}, "notes_on_the_results": {"notes": ["The mean ε₁ first rises through zero at 0.45 eV, but with an ε₂ of 78 that is too damped to count as a plasmon. The mean ε has no plasmon up to 24 eV.", "The mean ε₂ of the transitions between bands is already over 1 at 0.3 eV, the lowest energy that is looked at, so no onset is given.", "The absorption of a small sphere of it in water has no strong, clear peak between 0.5 and 5 eV, but rises to 79 μm² per μm³ by 5 eV. The sphere's plasmon needs ε₁ near −3.5 and a small ε₂."]}, "run_times": {"this_property": ["r²SCAN single point with independent-particle optics (6 atoms, 12×12×12 k-mesh, 107 bands, k·p interpolation between the k-points, spin-polarised): 1.8 min on 4 vCPUs (AMD EPYC)."]}}